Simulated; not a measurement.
{"formula": "VCr3Al", "space_group": "Cm", "property": "relaxed structure and formation energy", "method": {"name": "r²SCAN", "program": "dft", "known_error": "On magnetic metals in our tests, it missed measured formation enthalpies by 0.08 eV per atom and volumes by 2% on average. Its competing phases and elements may have used any of our builds. Put on one zero, their energies agreed within 0.13 meV per atom in nine of ten, but about one magnetic run in fifty ended in another state."}, "notes": ["A learned potential took the relaxation's first steps, and DFT finished it. No distortion of lower symmetry was looked for, except any that an order of spins or orbitals brings, so the crystal may be unstable against one.", "The hull is built from a list of measured and predicted phases of these elements, in the same method. Most of those were relaxed by a learned potential and then loosely by DFT, which in a few left the potential's cell as it was.", "In our tests the cohesive energies of 22 transition metals missed by 0.4 eV per atom on average, and a compound carries its elements' errors in proportion.", "The states at the Fermi level are averaged over about 0.1 eV.", "A label such as Cr1 counts that element's sites, in the structure's order.", "The formation energy is relative to bcc V, antiferromagnetic bcc Cr and fcc Al.", "Our list of phases has no other structure of this formula, so none was compared.", "r²SCAN puts the magnetic metals Cr, Fe and Co too low in energy beside many of their compounds, so one that has been made can seem unstable, most of all where that element is among its competing phases. In our tests, the formation energies of CoSb, Co₂P, Zr₂Co, HfCo₂, FeGe, FeSi and Cr₃Si lay about 0.1 to 0.2 eV per atom above measured ones, but those of Pt's alloys with Cr or Fe (CrPt₃, FePt, FePt₃ and Fe₃Pt) lay about as far below.", "r²SCAN can give a metal moments that are too large, or that the real one lacks, and can choose the wrong order."], "structure": {"cell": {"a": 9.493, "b": 2.999, "c": 6.646, "beta": 134.78}, "sites": [["V", "2a", 0, 0, 0], ["Cr", "2a", 0.195, 0, 0.7763], ["Cr", "2a", 0.4158, 0, 0.6196], ["Cr", "2a", 0.6152, 0, 0.3987], ["Al", "2a", 0.8106, 0, 0.2006]], "relaxed_in": "r²SCAN", "before_relaxation": {"source": "a calculated one from the Alexandria database", "space_group": "Cm", "cell": {"a": 9.242, "b": 2.923, "c": 6.496, "beta": 134.62}, "sites": [["V", "2a", 0, 0, 0], ["Cr", "2a", 0.1922, 0, 0.7667], ["Cr", "2a", 0.4254, 0, 0.6244], ["Cr", "2a", 0.626, 0, 0.4074], ["Al", "2a", 0.815, 0, 0.2006]]}}, "values": {"formation_energy_eV_per_atom": -0.092, "energy_above_hull_meV_per_atom": 58, "cohesive_energy_eV_per_atom": 3.84, "band_gap_eV": 0.0, "states_at_fermi_level_per_eV_per_atom": 0.63, "unenhanced_sommerfeld_coefficient_mJ_per_K2_per_mol_of_atoms": 1.49, "density_g_per_cm3": 5.78, "volume_Å3_per_atom": 13.43, "magnetic_order": "antiferromagnetic", "kind_of_order_is_decided_in_this_method": true, "net_moment_μB_per_formula_unit": 0.0, "dimensions_of_bonding": 3, "is_polar": true, "nearest_neighbours_Å": {"V–Cr": 2.53, "Cr–Cr": 2.54, "Cr–Al": 2.64}, "neighbours": {"V": "9 Cr (6 at 2.53 to 2.60 and 3 at 2.96 to 3.10 Å), 3 Al (2 at 2.68 and 1 at 2.90 Å) and 2 V at 3.00 Å", "Cr1": "7 Cr (4 at 2.54, 1 at 2.92 and 2 at 3.00 Å), 3 V (2 at 2.60 and 1 at 3.08 Å) and 3 Al (2 at 2.65 and 1 at 2.88 Å)", "Cr2": "3 V (2 at 2.54 and 1 at 3.10 Å), 8 Cr (4 at 2.54 to 2.58 and 4 at 2.92 to 3.11 Å) and 3 Al (2 at 2.66 and 1 at 2.93 Å)", "Cr3": "3 V (2 at 2.53 and 1 at 2.96 Å), 6 Cr (2 at 2.54, 2 at 2.58 and 2 at 3.00 Å) and 3 Al (2 at 2.64 and 1 at 2.93 Å)", "Al": "9 Cr at 2.64 to 2.93 Å, 3 V (2 at 2.68 and 1 at 2.90 Å) and 2 Al at 3.00 Å"}, "lowest_mixture_of_other_formulas": [{"formula": "Cr4Al", "space_group": "I4/m", "share_of_atoms": 0.667, "formation_energy_eV_per_atom": -0.113, "structure_is_from": "Alexandria"}, {"formula": "V3Al", "space_group": "Fm-3m", "share_of_atoms": 0.267, "formation_energy_eV_per_atom": -0.278, "structure_is_from": "our own calculations"}, {"formula": "Cr", "share_of_atoms": 0.067}], "energy_above_that_mixture_meV_per_atom": 58}, "run_times": {"relaxation_and_ground_state": ["The learned potential PET-OMat, first guess at the structure, which DFT may not use (5 atoms): 8 s on 4 vCPUs (AMD EPYC).", "r²SCAN single point, 5 runs (5 atoms, spin-polarised): from 85 s (160 k-points) to 7.0 min (800 k-points, light settings) on 4 vCPUs, summing to 21 min.", "r²SCAN relaxation, 6 runs: from 16 s (5 atoms, 648 k-points, 7 steps) to 43 s (5 atoms, 576 k-points, spin-polarised, 13 steps) on 16 vCPUs (AMD EPYC), summing to 3.2 min.", "r²SCAN single point, 18 runs (5 atoms): from 12 s (800 k-points, light settings) to 46 s (648 k-points, spin-polarised, light settings) on 4 vCPUs, summing to 8.2 min.", "r²SCAN single point, 25 runs (spin-polarised): from 11 s to 48 s (both of those: 10 atoms, 324 k-points, light settings) on 16 vCPUs (AMD EPYC), summing to 10 min.", "r²SCAN single point with band energies (10 atoms, 640 k-points, bands at 436 k-points, spin-polarised): 56 s on 16 vCPUs (AMD EPYC).", "Together these used 5.9 vCPU-hours."]}}